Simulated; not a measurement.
{"formula": "Nb4GeC2N", "space_group": "P-6m2", "property": "plasma frequency and Fermi velocity", "method": {"name": "r²SCAN", "program": "The DFT code and BoltzTraP2 26.3.1", "known_error": "In our tests on 28 metals, its plasma frequencies missed the measured ones by 13% in the median and were mostly too high, most of all in the magnets Fe and FeSn, at 1.7 and 2.6 times the measured."}, "notes": ["BoltzTraP2 interpolated the bands from 192 irreducible k-points. The sums over the Fermi surface are at 300 K, without spin–orbit coupling. The plasma frequency is Drude's, unscreened. All electrons are taken to have one mean free path λ, which isn't calculated. Correlations that make electrons heavier are left out."], "structure": {"cell": {"a": 3.173, "c": 11.752}, "sites": [["Nb", "2g", 0, 0, 0.3778], ["Nb", "2h", "1/3", "2/3", 0.1772], ["Ge", "1a", 0, 0, 0], ["C", "2i", "2/3", "1/3", 0.2749], ["N", "1d", "1/3", "2/3", 0.5]], "relaxed_in": "r²SCAN", "starting_structure": "a calculated one from the Open Quantum Materials Database"}, "values": {"plasma_frequency_eV": 5.22, "rms_fermi_velocity_1e5_m_per_s": 5.71, "resistivity_times_mean_free_path_1e-16_ohm_m2": 10.8, "lowest_plasma_frequency_eV": 3.7, "highest_plasma_frequency_eV": 5.83, "resistivity_times_mean_free_path_along_best_axis_1e-16_ohm_m2": 9.0, "resistivity_times_mean_free_path_along_worst_axis_1e-16_ohm_m2": 18.3}, "ground_state": {"method": "r²SCAN", "program": "dft", "energy_above_hull_meV_per_atom": 65, "magnetic_order": "none"}, "notes_on_the_results": {"notes": ["The plasma frequency is 5.83 eV in the ab plane and 3.70 along c, with a root mean square of 5.22. On their own k-mesh, these sums have 0.41 states per eV and atom at the Fermi level.", "The resistivity times λ is 9.00 × 10⁻¹⁶ Ω m² in the ab plane and 18.3 along c, with a harmonic mean of 10.8."]}, "run_times": {"this_property": ["r²SCAN single point with band energies, 2 runs (8 atoms, 576 k-points): 11 s (bands at 81 k-points) and 18 s (bands at 192 k-points) on 4 vCPUs (AMD EPYC).", "r²SCAN single point with band energies (8 atoms, 576 k-points, bands at 320 k-points): 14 s on 16 vCPUs (AMD EPYC).", "BoltzTraP2, band interpolation and Boltzmann transport, 2 runs (8 atoms, 5 bands): 9 s (81 irreducible k-points) and 10 s (192 irreducible k-points) on 4 vCPUs (AMD EPYC).", "Together these used 6.9 vCPU-minutes."]}}